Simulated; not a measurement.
{"formula": "YSc2Sn", "space_group": "Cmcm", "property": "phonon-limited electrical resistivity", "method": {"name": "An attempt at harmonic phonons and their coupling to each spin's electrons by linear response in PBEsol, without spin–orbit coupling", "program": "dft", "known_error": "It leaves out magnons and disorder of the spins, and in our tests it gave 0.24 to 0.79 times the measured resistivities of seven magnets that are ordered at 300 K, and Fe's current a polarisation of 21%, against 77% measured in a film (arXiv:2412.20531)."}, "notes": ["It's in PBEsol since we don't run r²SCAN's linear response on magnets.", "The remaining notes are on the crystal's structure and ground state.", "r²SCAN can give a metal moments that are too large, or that the real one lacks, and can choose the wrong order."], "structure": {"cell": {"a": 4.401, "b": 21.272, "c": 4.495}, "sites": [["Y", "4c", 0, 0.1898, 0.25], ["Sc", "4c", 0, 0.56, 0.25], ["Sc", "4c", 0, 0.945, 0.25], ["Sn", "4c", 0, 0.3401, 0.25]], "relaxed_in": "r²SCAN", "starting_structure": "a calculated one from the Alexandria database"}, "values": {"resistivity_300K_microohm_cm": null}, "ground_state": {"method": "r²SCAN", "program": "dft", "energy_above_hull_meV_per_atom": 23, "magnetic_order": "antiferromagnetic"}, "notes_on_the_results": {"notes": ["No value is given. PBEsol loses its moments, so the response would be of another state than the ground state's. Either state may be the real one."]}, "run_times": {"this_property": ["PBEsol single point (16 atoms, 30 k-points, spin-polarised): 33 s on 4 vCPUs (Intel Xeon).", "PBEsol single point, 2 runs (16 atoms, 210 k-points): 18 s and 51 s (spin-polarised) on 16 vCPUs (Intel Xeon).", "PBEsol relaxation (16 atoms, 100 k-points, 6 steps): 31 s on 16 vCPUs (Intel Xeon).", "Together these used 29 vCPU-minutes."]}}